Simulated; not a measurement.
{"formula": "Rb3Ta2AsS11", "space_group": "Cc", "property": "relaxed structure and ground state", "method": {"name": "PBEsol", "program": "VASP 6.6.1", "in_general": "The crystal is relaxed with density functional theory in VASP, a plane-wave PAW code, using PBEsol, a GGA functional, with spin. DFT starts from a learned potential's guess (PET-MAD or PET-OMat) where that lies near the starting structure, and from the starting structure too where the guess goes far. A few collinear magnetic orders are tried wherever a moment survives, and the relaxation keeps the starting symmetry unless such an order lowers it. All this is at 0 K, for perfectly ordered crystals, without zero-point energy, spin–orbit coupling, a Hubbard U or long-range dispersion forces. VASP gives the energies, forces and stresses, and our own optimiser moves the atoms and the cell, with the stress corrected for the finite cutoff."}, "values": {"volume_Å3_per_atom": 25.77, "density_g_per_cm3": 3.96, "formation_energy_eV_per_atom": -0.868, "band_gap_eV": 1.76, "least_direct_gap_eV": 1.86, "magnetic_order": "none"}, "structure": {"cell": {"a": 14.397, "b": 12.956, "c": 9.497, "beta": 98.46}, "sites": [["Rb", "4a", 0, 0.0667, 0], ["Rb", "4a", 0.113, 0.4179, 0.7589], ["Rb", "4a", 0.248, 0.0754, 0.6649], ["Ta", "4a", 0.2, 0.2311, 0.2764], ["Ta", "4a", 0.3838, 0.298, 0.089], ["As", "4a", 0.4656, 0.1656, 0.8247], ["S", "4a", 0.0316, 0.1639, 0.6783], ["S", "4a", 0.0955, 0.3048, 0.0761], ["S", "4a", 0.1162, 0.3397, 0.4305], ["S", "4a", 0.134, 0.0832, 0.33], ["S", "4a", 0.2046, 0.2124, 0.0193], ["S", "4a", 0.2956, 0.4582, 0.0362], ["S", "4a", 0.3021, 0.4054, 0.2441], ["S", "4a", 0.33, 0.2544, 0.4725], ["S", "4a", 0.3667, 0.1732, 0.2985], ["S", "4a", 0.4017, 0.3227, 0.8362], ["S", "4a", 0.3958, 0.1122, 0.0157]], "relaxed_in": "PBEsol", "starting_structure": "a measured one from the Crystallography Open Database", "before_relaxation": {"space_group": "Cc", "cell": {"a": 14.44, "b": 12.801, "c": 9.569, "beta": 99.29}, "sites": [["Rb", "4a", 0, 0.0663, 0], ["Rb", "4a", 0.1193, 0.4194, 0.7569], ["Rb", "4a", 0.2507, 0.0773, 0.6703], ["Ta", "4a", 0.2014, 0.2295, 0.277], ["Ta", "4a", 0.3872, 0.2915, 0.0916], ["As", "4a", 0.4683, 0.1561, 0.8298], ["S", "4a", 0.0332, 0.1669, 0.6801], ["S", "4a", 0.0978, 0.3037, 0.073], ["S", "4a", 0.1197, 0.3425, 0.4296], ["S", "4a", 0.1335, 0.0831, 0.33], ["S", "4a", 0.2045, 0.2077, 0.0213], ["S", "4a", 0.3, 0.4543, 0.0349], ["S", "4a", 0.306, 0.4042, 0.241], ["S", "4a", 0.3334, 0.2501, 0.4741], ["S", "4a", 0.3675, 0.1667, 0.303], ["S", "4a", 0.4019, 0.3134, 0.838], ["S", "4a", 0.4046, 0.1026, 0.0206]]}}, "measured": ["Measured at 100 K: a = 14.440 Å, b = 12.801 Å, c = 9.569 Å and β = 99.29° (Bera et al., Journal of the American Chemical Society, 2008; COD 4101694). The relaxed volume is 0.4% larger. In the measured cell, the relaxed fractional coordinates put every atom within 0.16 Å of its measured place."], "notes_on_the_results": {"notes": ["Relaxed Rb₃Ta₂AsS₁₁: space group Cc, 34 atoms in the primitive cell, 25.77 Å³ per atom, 3.96 g/cm³", "Neighbours: Rb1 has 11 S at 3.32 to 3.95 Å [1 more S at 4.20 Å]. Rb2 has 11 S at 3.29 to 3.98 Å and 1 As at 3.95 Å [1 more S at 4.29 Å]. Rb3 has 10 S at 3.18 to 4.09 Å and 1 As at 3.48 Å [2 more S at 4.29 to 4.36 Å]. Ta1 has 7 S at 2.23 to 2.74 Å [distorted TaS₇ pentagonal bipyramid]. Ta2 has 7 S at 2.23 to 2.80 Å. As has 3 S (1 at 2.24, 1 at 2.25 and 1 at 2.31 Å) and 2 Rb at 3.48 and 3.95 Å. S1 and S4 have 1 Ta at 2.23 Å and 4 Rb at 3.18 to 3.54 Å. S2 and S6 have 1 S at 2.08 to 2.11 Å, 1 Ta at 2.44 to 2.45 Å (S–S–Ta 65°) and 3 Rb (2 at 3.32 to 3.48 and 1 at 3.95 to 3.98 Å). S3 has 1 As at 2.25 Å, 1 Ta at 2.47 Å (As–S–Ta 104°) and 2 Rb at 3.29 and 3.54 Å. S5 has 1 S at 2.11 Å, 2 Ta at 2.46 and 2.80 Å and 4 Rb at 3.48 to 3.99 Å. S7 and S9 have 1 S at 2.08 to 2.09 Å, 2 Ta at 2.45 to 2.74 Å and 2 Rb at 3.48 to 3.81 Å. S8 has 1 S at 2.09 Å, 1 Ta at 2.46 Å (S–S–Ta 66°) and 2 Rb at 3.28 and 3.35 Å. S10 has 1 As at 2.24 Å, 1 Ta at 2.47 Å (As–S–Ta 92°) and 2 Rb at 3.71 and 3.95 Å. S11 has 1 As at 2.31 Å, 1 Ta at 2.52 Å (As–S–Ta 89°) and 3 Rb (1 at 3.63, 1 at 3.65 and 1 at 3.71 Å). The shortest Ta–Ta distance is 3.51 Å.", "Formation energy: −0.868 eV per atom, from bcc Rb (space group Im-3m), bcc Ta (space group Im-3m), grey As (space group R-3m) and orthorhombic S₈ (space group Fddd).", "Magnetism: no moments survive from a start with parallel spins.", "Band gap (PBEsol): 1.76 eV, indirect, from Γ to a point near k = (0.87, 0, −0.58). The least direct gap is 1.86 eV, at a point near k = (0.74, 0.04, 0.41). Here k is in the reciprocal axes of the conventional cell."]}, "run_times": {"this_calculation": ["The learned potential PET-MAD, first guess at the structure, which DFT may not use (34 atoms): 19 s on 4 vCPUs (AMD EPYC).", "VASP, PBEsol single point, 2 runs (34 atoms): 2.5 min (30 k-points) and 3.0 min (9 k-points, spin-polarised, light settings) on 32 vCPUs.", "The learned potential PET-OMat, finite-difference Hessian to precondition DFT's relaxation (34 atoms): 17 s on 4 vCPUs (Intel Xeon).", "VASP, PBEsol relaxation (34 atoms, 9 k-points, 4 steps): 10 min on 32 vCPUs (AMD EPYC).", "VASP, PBEsol single point with band energies (34 atoms, 12 k-points, bands at 139 k-points): 19 min on 32 vCPUs (Intel Xeon).", "Together these used 19 vCPU-hours."]}}